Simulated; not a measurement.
{"formula": "La3PdSi2", "space_group": "Pnma", "property": "magnetic ground state among collinear orders", "method": {"name": "r²SCAN", "program": "dft", "known_error": "On metals with no moment on V to Ni or in an f shell in our tests, it told rightly whether a magnet has a net moment or is an antiferromagnet in 4 of 7, gave moments to 7 of 18 that have no magnetic order, and made weak magnets' moments several times too large. Its competing phases and elements may have used any of our builds. Put on one zero, their energies agreed within 0.13 meV per atom in nine of ten, but about one magnetic run in fifty ended in another state."}, "notes": ["The moments are spins alone, and a site's is that within a sphere whose radius is about 0.4 of its atom's shortest bond.", "A label such as La1 counts that element's sites, in the structure's order.", "The polarisation is averaged over about 0.1 eV."], "caution": "Some of these results are doubtful; see the notes after them.", "structure": {"cell": {"a": 12.065, "b": 4.433, "c": 12.104}, "sites": [["La", "4c", 0.0578, 0.25, 0.1285], ["La", "4c", 0.2132, 0.25, 0.8075], ["La", "4c", 0.3798, 0.25, 0.0575], ["Pd", "4c", 0.1259, 0.25, 0.3715], ["Si", "4c", 0.3062, 0.25, 0.4949], ["Si", "4c", 0.4761, 0.25, 0.8132]], "relaxed_in": "r²SCAN", "starting_structure": "a calculated one from the Alexandria database"}, "values": {"magnetic_order": "ferromagnetic", "kind_of_order_is_decided_in_this_method": false, "net_moment_μB_per_formula_unit": 0.94, "magnetisation_T": 0.068, "site_moments_μB": {"La1": 0.09, "La2": 0.11, "La3": 0.08}, "spin_polarisation_at_fermi_level_percent": 73, "list_of_orders": [{"order": "parallel spins", "energy_meV_per_magnetic_atom": 0}, {"order": "no moments", "energy_meV_per_magnetic_atom": 19.4}]}, "ground_state": {"method": "r²SCAN", "program": "dft", "energy_above_hull_meV_per_atom": 1}, "notes_on_the_results": {"notes": ["By their coarse meshes of k-points, the list's energies can be several meV off.", "The magnetic order is undecided, since a rougher run with opposed spins, which are slight within the atomic spheres, ended near or below parallel spins and wasn't followed up. The values are for the lowest of the other states. DFT often gives a metal weak moments that the real one lacks, so this one's may not be real.", "No state is clearly lower than this one, of those found from nine collinear starts. The list's distances and energies, per La, are from rougher runs with fewer k-points, on the structure relaxed from parallel spins. With the two compared states relaxed and with the full k-points, the best other state lies 15.3 meV per La higher. Most of the moment lies outside the spheres of the atoms that count as magnetic, so these energies aren't couplings between those atoms' spins. One rougher run, whose opposed spins are slight within the atomic spheres, ended 1.2 meV per La above parallel spins, and isn't counted among the other states. So parallel spins may lead by less or not at all."]}}